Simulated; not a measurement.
{"series": "Oxygen vacancies in amorphous In–Ga–Zn oxide (In:Ga:Zn = 1:3:6)", "what_changes": "the site, named by the metals about the O that was taken out", "about": "These values are gathered from the members' own records, and the series may have further members that aren't given here. A pair of members is compared in the methods that have both. The methods disagree on it if two put it in opposite orders, each by more than any stated margin, and it's otherwise too close to tell if one is within that margin. Signs are counted likewise. A percentage is null where the mean size is within the margin. Agreement between methods doesn't show that they're right.", "quantities": [{"quantity": "the level (+2/0) from the conduction edge, in eV", "methods_and_checks": ["Plane-wave PAW DFT, in periodic amorphous cells of about 72 metal atoms that a learned potential quenched and r²SCAN relaxed. r²SCAN found the structures, and the hybrids are single points there. DD-PBE0 has 1/ε∞ of exact exchange, and HISS is a double range-separated hybrid. \"HSE06, relaxed\" is no single point, but has each structure converged again in HSE06. At each charge DFT relaxed starting structures about the site, and for a full shell that stayed there a learned potential proposed more. The lowest form at the site was taken, which needn't be the lowest in the cell. Where hops were searched, it then settled, step by step, into any lower minimum that it reaches with its electrons kept, either over less than 0.2 eV or, if that minimum is no hop away, by a way no higher than its lowest hop. Values are for the settled form unless they say otherwise. A vacancy lies at that O site of the perfect film which is left over when all O are matched to those by the least movement, so it can move while trapped electrons stay on some of the same metals. An ionised one often settles at another site, and its main level then includes that move. Annealing, which wasn't done, would let an ionised one find lower sites and the glass close up further about it, and so raise its levels. A formation energy has the Fermi level at the conduction edge, counts O from ½O₂ and H from ½H₂ at rest, and has Kumagai and Oba's correction for a charge's images. A level (q/q′) is the Fermi level at which those charges tie. Levels are counted from the same method's conduction edge in the perfect cell, with its atoms at rest, so a negative one is in the gap and a positive one in the band. A site that has no such form, as one that traps nothing, has no value. From each method's conduction edge, 29 levels lay on average 0.57 eV higher in r²SCAN than in the RPA with G₀W₀'s edge, and 0.40 higher in HSE06 (19 and 14% of G₀W₀'s gap). DD-PBE0's and HISS's differed from the RPA's by 2 and 5% of it (root mean squares), though their gaps are 17% wider. In a larger sample r²SCAN's offset from the RPA was about 60% greater in Ga₂O₃ than in In-rich films, and HSE06's 35% (from seven and eight levels), so both probably understate a fall in levels with Ga. Shallow forms may ionise in a larger cell, and are commonest in films with little Ga. We found no measured thermodynamic level or formation energy of this defect in an amorphous film, so those and their trends with composition are unchecked. In crystalline ZnO, each method makes the vacancy deep, with no stable +1 charge, as is observed. Its filled level's depth there was 32% (1.0 eV) less than its absorption peak's energy in HSE06, which misses our bar of 0.8 eV, and 9 to 11% less in DD-PBE0 and HISS. With no bar set, 53 neutral vacancies' filled levels in amorphous InGaZnO₄ were compared with the mean optical depths of states in two sorts of transistor, which were put down to vacancies only by comparison with DFT. On average HSE06's were 17 and 31% too shallow, DD-PBE0's 36 and 13% too deep, and HISS's within 15%. HSE06's gap of amorphous InGaZnO₄ is 21% under measured ones, and DD-PBE0's and HISS's are 8 to 9% over."], "members": [{"member": "cell 1, site 138 (Ga2Zn2)", "r²SCAN": 0.49, "HSE06": 0.26, "DD-PBE0": -0.17, "HISS": 0.01}, {"member": "cell 1, site 139 (InGaZn)", "HSE06": 0.02, "DD-PBE0": -0.39, "HISS": -0.16, "HSE06, relaxed": -0.01}, {"member": "cell 1, site 88 (Ga2Zn)", "HSE06": -0.04, "DD-PBE0": -0.48, "HISS": -0.36, "HSE06, relaxed": -0.07}, {"member": "cell 1, site 99 (Zn4)", "r²SCAN": -0.32, "HSE06": -0.58, "DD-PBE0": -1.02, "HISS": -0.87, "HSE06, relaxed": -0.61}, {"member": "cell 2, site 124 (GaZn3)", "r²SCAN": 0.48, "HSE06": 0.28, "DD-PBE0": -0.13, "HISS": -0.01, "HSE06, relaxed": 0.26}, {"member": "cell 2, site 127 (GaZn3)", "r²SCAN": 0.02, "HSE06": -0.24, "DD-PBE0": -0.69, "HISS": -0.6, "HSE06, relaxed": -0.26}, {"member": "cell 2, site 146 (GaZn2)", "r²SCAN": 0.52, "HSE06": 0.34, "DD-PBE0": -0.07, "HISS": 0.16}, {"member": "cell 2, site 80 (InGaZn2)", "r²SCAN": 0.69, "HSE06": 0.51, "DD-PBE0": 0.1, "HISS": 0.32, "HSE06, relaxed": 0.48}, {"member": "cell 3, site 112 (GaZn3)", "r²SCAN": 0.32, "HSE06": 0.11, "DD-PBE0": -0.33, "HSE06, relaxed": 0.07}, {"member": "cell 3, site 120 (GaZn3)", "HSE06": -0.09, "DD-PBE0": -0.52, "HISS": -0.35, "HSE06, relaxed": -0.11}, {"member": "cell 3, site 127 (InZn2)", "DD-PBE0": -1.0, "HISS": -0.86, "HSE06, relaxed": -0.55}, {"member": "cell 3, site 132 (Ga2Zn)", "r²SCAN": -0.04, "HSE06": -0.28, "DD-PBE0": -0.72, "HSE06, relaxed": -0.31}, {"member": "cell 4, site 107 (GaZn3)", "r²SCAN": -0.2, "HSE06": -0.41, "DD-PBE0": -0.8, "HISS": -0.66}, {"member": "cell 4, site 108 (InGa2Zn)", "note": "Its defect led to a lower form of the cell.", "r²SCAN": 0.39, "HSE06": 0.11, "DD-PBE0": -0.32, "HISS": -0.14, "HSE06, relaxed": 0.1}, {"member": "cell 4, site 70 (GaZn2)", "r²SCAN": -0.28, "HSE06": -0.51, "DD-PBE0": -0.98, "HISS": -0.92, "HSE06, relaxed": -0.58}, {"member": "cell 4, site 91 (In2GaZn)", "note": "Its trapped form is shallow in r²SCAN.", "r²SCAN": 0.57, "HSE06": 0.32, "DD-PBE0": -0.1, "HISS": 0.09, "HSE06, relaxed": 0.28}, {"member": "cell 5, site 100 (GaZn3)", "note": "Its trapped form is shallow in r²SCAN.", "r²SCAN": 0.51, "HSE06": 0.37, "DD-PBE0": -0.01, "HSE06, relaxed": 0.33}, {"member": "cell 5, site 106 (GaZn3)", "r²SCAN": 0.43, "HSE06": 0.16, "DD-PBE0": -0.29, "HISS": -0.17}, {"member": "cell 5, site 107 (Ga2Zn)", "r²SCAN": 0.24, "HSE06": -0.01, "HISS": -0.41, "HSE06, relaxed": -0.03}, {"member": "cell 5, site 132 (InGaZn2)", "r²SCAN": 0.37, "DD-PBE0": -0.27, "HISS": -0.06, "HSE06, relaxed": 0.13}, {"member": "cell 6, site 112 (GaZn3)", "DD-PBE0": 0.03, "HSE06, relaxed": 0.4}, {"member": "cell 6, site 124 (GaZn2)", "r²SCAN": 0.33, "HSE06": 0.1, "DD-PBE0": -0.33, "HSE06, relaxed": 0.08}, {"member": "cell 6, site 73 (Ga2Zn2)", "HSE06": -0.02, "DD-PBE0": -0.46, "HISS": -0.3, "HSE06, relaxed": -0.04}, {"member": "cell 6, site 96 (In3Zn)", "note": "Its trapped form is shallow in r²SCAN.", "r²SCAN": 0.21, "HSE06": -0.02, "DD-PBE0": -0.42, "HSE06, relaxed": -0.04}, {"member": "cell 7, site 102 (GaZn3)", "r²SCAN": 0.08, "DD-PBE0": -0.57, "HISS": -0.37, "HSE06, relaxed": -0.17}, {"member": "cell 7, site 151 (InGaZn2)", "r²SCAN": 0.3, "HSE06": 0.05, "DD-PBE0": -0.38, "HSE06, relaxed": 0.03}, {"member": "cell 7, site 73 (Zn4)", "r²SCAN": -0.01, "HSE06": -0.29, "DD-PBE0": -0.72, "HISS": -0.53, "HSE06, relaxed": -0.31}, {"member": "cell 7, site 91 (Zn4)", "r²SCAN": -0.31, "HSE06": -0.58, "DD-PBE0": -1.01, "HISS": -0.9, "HSE06, relaxed": -0.6}, {"member": "cell 8, site 103 (Ga2Zn)", "r²SCAN": -0.4, "HSE06": -0.7, "DD-PBE0": -1.16, "HISS": -1.14, "HSE06, relaxed": -0.71}, {"member": "cell 8, site 110 (GaZn3)", "r²SCAN": 0.61, "HSE06": 0.38, "DD-PBE0": -0.05, "HISS": 0.08, "HSE06, relaxed": 0.36}, {"member": "cell 8, site 132 (GaZn3)", "r²SCAN": 0.18, "HSE06": -0.05, "DD-PBE0": -0.48, "HISS": -0.36, "HSE06, relaxed": -0.07}, {"member": "cell 8, site 78 (GaZn3)", "r²SCAN": 0.1, "DD-PBE0": -0.58, "HSE06, relaxed": -0.17}]}, {"quantity": "the level (+2/0) from the conduction edge once each charge has made the most downhill of its lowest few hops, if any, in eV", "methods_and_checks": ["Plane-wave PAW DFT, in periodic amorphous cells of about 72 metal atoms that a learned potential quenched and r²SCAN relaxed. r²SCAN found the structures, and the hybrids are single points there. DD-PBE0 has 1/ε∞ of exact exchange, and HISS is a double range-separated hybrid. \"HSE06, relaxed\" is no single point, but has each structure converged again in HSE06. At each charge DFT relaxed starting structures about the site, and for a full shell that stayed there a learned potential proposed more. The lowest form at the site was taken, which needn't be the lowest in the cell. Where hops were searched, it then settled, step by step, into any lower minimum that it reaches with its electrons kept, either over less than 0.2 eV or, if that minimum is no hop away, by a way no higher than its lowest hop. Values are for the settled form unless they say otherwise. A vacancy lies at that O site of the perfect film which is left over when all O are matched to those by the least movement, so it can move while trapped electrons stay on some of the same metals. An ionised one often settles at another site, and its main level then includes that move. Annealing, which wasn't done, would let an ionised one find lower sites and the glass close up further about it, and so raise its levels. A formation energy has the Fermi level at the conduction edge, counts O from ½O₂ and H from ½H₂ at rest, and has Kumagai and Oba's correction for a charge's images. A level (q/q′) is the Fermi level at which those charges tie. Levels are counted from the same method's conduction edge in the perfect cell, with its atoms at rest, so a negative one is in the gap and a positive one in the band. A site that has no such form, as one that traps nothing, has no value. From each method's conduction edge, 29 levels lay on average 0.57 eV higher in r²SCAN than in the RPA with G₀W₀'s edge, and 0.40 higher in HSE06 (19 and 14% of G₀W₀'s gap). DD-PBE0's and HISS's differed from the RPA's by 2 and 5% of it (root mean squares), though their gaps are 17% wider. In a larger sample r²SCAN's offset from the RPA was about 60% greater in Ga₂O₃ than in In-rich films, and HSE06's 35% (from seven and eight levels), so both probably understate a fall in levels with Ga. Shallow forms may ionise in a larger cell, and are commonest in films with little Ga. We found no measured thermodynamic level or formation energy of this defect in an amorphous film, so those and their trends with composition are unchecked. In crystalline ZnO, each method makes the vacancy deep, with no stable +1 charge, as is observed. Its filled level's depth there was 32% (1.0 eV) less than its absorption peak's energy in HSE06, which misses our bar of 0.8 eV, and 9 to 11% less in DD-PBE0 and HISS. With no bar set, 53 neutral vacancies' filled levels in amorphous InGaZnO₄ were compared with the mean optical depths of states in two sorts of transistor, which were put down to vacancies only by comparison with DFT. On average HSE06's were 17 and 31% too shallow, DD-PBE0's 36 and 13% too deep, and HISS's within 15%. HSE06's gap of amorphous InGaZnO₄ is 21% under measured ones, and DD-PBE0's and HISS's are 8 to 9% over."], "members": [{"member": "cell 1, site 138 (Ga2Zn2)", "r²SCAN": 0.14, "HSE06": -0.06, "DD-PBE0": -0.48, "HISS": -0.29, "HSE06, relaxed": -0.09}, {"member": "cell 1, site 139 (InGaZn)", "r²SCAN": 0.2, "HSE06": -0.01, "HISS": -0.27, "HSE06, relaxed": -0.05}, {"member": "cell 1, site 88 (Ga2Zn)", "HSE06": -0.04, "DD-PBE0": -0.48, "HISS": -0.36, "HSE06, relaxed": -0.07}, {"member": "cell 1, site 99 (Zn4)", "r²SCAN": -0.3, "DD-PBE0": -1.0, "HISS": -0.85, "HSE06, relaxed": -0.58}, {"member": "cell 2, site 124 (GaZn3)", "r²SCAN": 0.67, "HSE06": 0.46, "DD-PBE0": 0.03, "HISS": 0.17}, {"member": "cell 2, site 127 (GaZn3)", "r²SCAN": 0.74, "HSE06": 0.58, "HISS": 0.48, "HSE06, relaxed": 0.55}, {"member": "cell 2, site 146 (GaZn2)", "r²SCAN": 0.21, "HSE06": 0.03, "DD-PBE0": -0.39, "HISS": -0.16}, {"member": "cell 2, site 80 (InGaZn2)", "r²SCAN": 0.69, "HSE06": 0.51, "DD-PBE0": 0.1, "HISS": 0.32, "HSE06, relaxed": 0.48}, {"member": "cell 3, site 112 (GaZn3)", "r²SCAN": 0.06, "HSE06": -0.16, "DD-PBE0": -0.61, "HISS": -0.51}, {"member": "cell 3, site 120 (GaZn3)", "r²SCAN": -0.01, "HSE06": -0.21, "DD-PBE0": -0.62, "HISS": -0.43}, {"member": "cell 3, site 127 (InZn2)", "r²SCAN": 0.03, "HSE06": -0.28, "DD-PBE0": -0.73, "HISS": -0.61, "HSE06, relaxed": -0.31}, {"member": "cell 3, site 132 (Ga2Zn)", "r²SCAN": 0.12, "HSE06": -0.09, "DD-PBE0": -0.51, "HISS": -0.32, "HSE06, relaxed": -0.12}, {"member": "cell 4, site 107 (GaZn3)", "r²SCAN": 0.16, "HSE06": 0.02, "DD-PBE0": -0.38, "HISS": -0.18, "HSE06, relaxed": -0.02}, {"member": "cell 4, site 108 (InGa2Zn)", "note": "Its defect led to a lower form of the cell.", "r²SCAN": 0.05, "HSE06": -0.18, "DD-PBE0": -0.62, "HISS": -0.47}, {"member": "cell 4, site 70 (GaZn2)", "r²SCAN": 0.12, "HSE06": -0.08, "DD-PBE0": -0.52, "HSE06, relaxed": -0.13}, {"member": "cell 4, site 91 (In2GaZn)", "note": "Its trapped form is shallow in r²SCAN.", "r²SCAN": 0.57, "HSE06": 0.32, "DD-PBE0": -0.1, "HISS": 0.09, "HSE06, relaxed": 0.28}, {"member": "cell 5, site 100 (GaZn3)", "note": "Its trapped form is shallow in r²SCAN.", "r²SCAN": 0.51, "HSE06": 0.37, "DD-PBE0": -0.01, "HSE06, relaxed": 0.33}, {"member": "cell 5, site 106 (GaZn3)", "r²SCAN": 0.59, "HSE06": 0.41, "DD-PBE0": 0.02, "HISS": 0.28, "HSE06, relaxed": 0.39}, {"member": "cell 5, site 107 (Ga2Zn)", "r²SCAN": 0.24, "HSE06": -0.01, "HISS": -0.41, "HSE06, relaxed": -0.03}, {"member": "cell 5, site 132 (InGaZn2)", "r²SCAN": 0.37, "DD-PBE0": -0.27, "HISS": -0.06, "HSE06, relaxed": 0.13}, {"member": "cell 6, site 112 (GaZn3)", "HISS": 0.03}, {"member": "cell 6, site 124 (GaZn2)", "r²SCAN": 0.48, "DD-PBE0": -0.26}, {"member": "cell 6, site 73 (Ga2Zn2)", "r²SCAN": -0.22, "HSE06": -0.48, "DD-PBE0": -0.92, "HISS": -0.83, "HSE06, relaxed": -0.5}, {"member": "cell 6, site 96 (In3Zn)", "note": "Its trapped form is shallow in r²SCAN.", "r²SCAN": 0.28, "HSE06": 0.04, "DD-PBE0": -0.36, "HISS": -0.16, "HSE06, relaxed": 0.0}, {"member": "cell 7, site 102 (GaZn3)", "HSE06": -0.11, "DD-PBE0": -0.55, "HISS": -0.46, "HSE06, relaxed": -0.13}, {"member": "cell 7, site 151 (InGaZn2)", "r²SCAN": 0.6, "HSE06": 0.34, "DD-PBE0": -0.09, "HISS": 0.07, "HSE06, relaxed": 0.32}, {"member": "cell 7, site 73 (Zn4)", "r²SCAN": 0.2, "HSE06": -0.08, "DD-PBE0": -0.51, "HISS": -0.4, "HSE06, relaxed": -0.1}, {"member": "cell 7, site 91 (Zn4)", "r²SCAN": 0.18, "HSE06": -0.06, "DD-PBE0": -0.49, "HISS": -0.29, "HSE06, relaxed": -0.08}, {"member": "cell 8, site 103 (Ga2Zn)", "r²SCAN": -0.26, "HSE06": -0.52, "DD-PBE0": -0.98, "HISS": -0.89, "HSE06, relaxed": -0.54}, {"member": "cell 8, site 110 (GaZn3)", "r²SCAN": 0.61, "HSE06": 0.38, "DD-PBE0": -0.05, "HISS": 0.08, "HSE06, relaxed": 0.36}, {"member": "cell 8, site 132 (GaZn3)", "r²SCAN": -0.27, "HSE06": -0.49, "DD-PBE0": -0.92, "HISS": -0.82, "HSE06, relaxed": -0.51}, {"member": "cell 8, site 78 (GaZn3)", "r²SCAN": 0.03, "HSE06": -0.18, "DD-PBE0": -0.6, "HISS": -0.38, "HSE06, relaxed": -0.2}]}, {"quantity": "the level (+2/0) from the conduction edge with both charges at the chosen site, before any settling elsewhere, in eV", "methods_and_checks": ["Plane-wave PAW DFT, in periodic amorphous cells of about 72 metal atoms that a learned potential quenched and r²SCAN relaxed. r²SCAN found the structures, and the hybrids are single points there. DD-PBE0 has 1/ε∞ of exact exchange, and HISS is a double range-separated hybrid. \"HSE06, relaxed\" is no single point, but has each structure converged again in HSE06. At each charge DFT relaxed starting structures about the site, and for a full shell that stayed there a learned potential proposed more. The lowest form at the site was taken, which needn't be the lowest in the cell. Where hops were searched, it then settled, step by step, into any lower minimum that it reaches with its electrons kept, either over less than 0.2 eV or, if that minimum is no hop away, by a way no higher than its lowest hop. Values are for the settled form unless they say otherwise. A vacancy lies at that O site of the perfect film which is left over when all O are matched to those by the least movement, so it can move while trapped electrons stay on some of the same metals. An ionised one often settles at another site, and its main level then includes that move. Annealing, which wasn't done, would let an ionised one find lower sites and the glass close up further about it, and so raise its levels. A formation energy has the Fermi level at the conduction edge, counts O from ½O₂ and H from ½H₂ at rest, and has Kumagai and Oba's correction for a charge's images. A level (q/q′) is the Fermi level at which those charges tie. Levels are counted from the same method's conduction edge in the perfect cell, with its atoms at rest, so a negative one is in the gap and a positive one in the band. A site that has no such form, as one that traps nothing, has no value. From each method's conduction edge, 29 levels lay on average 0.57 eV higher in r²SCAN than in the RPA with G₀W₀'s edge, and 0.40 higher in HSE06 (19 and 14% of G₀W₀'s gap). DD-PBE0's and HISS's differed from the RPA's by 2 and 5% of it (root mean squares), though their gaps are 17% wider. In a larger sample r²SCAN's offset from the RPA was about 60% greater in Ga₂O₃ than in In-rich films, and HSE06's 35% (from seven and eight levels), so both probably understate a fall in levels with Ga. Shallow forms may ionise in a larger cell, and are commonest in films with little Ga. We found no measured thermodynamic level or formation energy of this defect in an amorphous film, so those and their trends with composition are unchecked. In crystalline ZnO, each method makes the vacancy deep, with no stable +1 charge, as is observed. Its filled level's depth there was 32% (1.0 eV) less than its absorption peak's energy in HSE06, which misses our bar of 0.8 eV, and 9 to 11% less in DD-PBE0 and HISS. With no bar set, 53 neutral vacancies' filled levels in amorphous InGaZnO₄ were compared with the mean optical depths of states in two sorts of transistor, which were put down to vacancies only by comparison with DFT. On average HSE06's were 17 and 31% too shallow, DD-PBE0's 36 and 13% too deep, and HISS's within 15%. HSE06's gap of amorphous InGaZnO₄ is 21% under measured ones, and DD-PBE0's and HISS's are 8 to 9% over."], "members": [{"member": "cell 1, site 138 (Ga2Zn2)", "HSE06": -0.5, "DD-PBE0": -0.94, "HISS": -0.81, "HSE06, relaxed": -0.53}, {"member": "cell 1, site 139 (InGaZn)", "HSE06": 0.02, "DD-PBE0": -0.39, "HISS": -0.16, "HSE06, relaxed": -0.01}, {"member": "cell 1, site 88 (Ga2Zn)", "r²SCAN": -0.08, "HSE06": -0.32, "DD-PBE0": -0.76, "HISS": -0.64, "HSE06, relaxed": -0.35}, {"member": "cell 1, site 99 (Zn4)", "r²SCAN": -0.32, "HSE06": -0.58, "DD-PBE0": -1.02, "HISS": -0.87, "HSE06, relaxed": -0.61}, {"member": "cell 2, site 124 (GaZn3)", "r²SCAN": -0.01, "HSE06": -0.31, "DD-PBE0": -0.78, "HISS": -0.79, "HSE06, relaxed": -0.33}, {"member": "cell 2, site 127 (GaZn3)", "r²SCAN": 0.02, "HSE06": -0.24, "DD-PBE0": -0.69, "HISS": -0.6, "HSE06, relaxed": -0.26}, {"member": "cell 2, site 146 (GaZn2)", "r²SCAN": 0.28, "HSE06": 0.07, "DD-PBE0": -0.36, "HISS": -0.21}, {"member": "cell 2, site 80 (InGaZn2)", "r²SCAN": 0.21, "HSE06": 0.01, "DD-PBE0": -0.43, "HISS": -0.26, "HSE06, relaxed": -0.01}, {"member": "cell 3, site 112 (GaZn3)", "r²SCAN": 0.32, "HSE06": 0.11, "DD-PBE0": -0.33, "HSE06, relaxed": 0.07}, {"member": "cell 3, site 120 (GaZn3)", "HSE06": -0.09, "DD-PBE0": -0.52, "HISS": -0.35, "HSE06, relaxed": -0.11}, {"member": "cell 3, site 127 (InZn2)", "DD-PBE0": -1.0, "HISS": -0.86, "HSE06, relaxed": -0.55}, {"member": "cell 3, site 132 (Ga2Zn)", "r²SCAN": -0.04, "HSE06": -0.28, "DD-PBE0": -0.72, "HSE06, relaxed": -0.31}, {"member": "cell 4, site 107 (GaZn3)", "r²SCAN": -0.2, "HSE06": -0.41, "DD-PBE0": -0.8, "HISS": -0.66}, {"member": "cell 4, site 108 (InGa2Zn)", "note": "Its defect led to a lower form of the cell.", "r²SCAN": -0.18, "HSE06": -0.48, "DD-PBE0": -0.93, "HISS": -0.79, "HSE06, relaxed": -0.5}, {"member": "cell 4, site 70 (GaZn2)", "r²SCAN": -0.28, "HSE06": -0.51, "DD-PBE0": -0.98, "HISS": -0.92, "HSE06, relaxed": -0.58}, {"member": "cell 4, site 91 (In2GaZn)", "note": "Its trapped form is shallow in r²SCAN.", "r²SCAN": 0.57, "HSE06": 0.32, "DD-PBE0": -0.1, "HISS": 0.09, "HSE06, relaxed": 0.28}, {"member": "cell 5, site 100 (GaZn3)", "note": "Its trapped form is shallow in r²SCAN.", "r²SCAN": 0.51, "HSE06": 0.37, "DD-PBE0": -0.01, "HSE06, relaxed": 0.33}, {"member": "cell 5, site 106 (GaZn3)", "r²SCAN": -0.04, "HSE06": -0.27, "DD-PBE0": -0.7, "HISS": -0.57, "HSE06, relaxed": -0.29}, {"member": "cell 5, site 107 (Ga2Zn)", "r²SCAN": 0.24, "HSE06": -0.01, "HISS": -0.41, "HSE06, relaxed": -0.03}, {"member": "cell 6, site 112 (GaZn3)", "r²SCAN": 0.57, "HSE06": 0.31, "DD-PBE0": -0.13, "HISS": -0.05, "HSE06, relaxed": 0.28}, {"member": "cell 6, site 124 (GaZn2)", "r²SCAN": -0.01, "HSE06": -0.27, "DD-PBE0": -0.72, "HSE06, relaxed": -0.29}, {"member": "cell 6, site 73 (Ga2Zn2)", "HSE06": -0.02, "DD-PBE0": -0.46, "HISS": -0.3, "HSE06, relaxed": -0.04}, {"member": "cell 6, site 96 (In3Zn)", "note": "Its trapped form is shallow in r²SCAN.", "r²SCAN": 0.21, "HSE06": -0.02, "DD-PBE0": -0.42, "HSE06, relaxed": -0.04}, {"member": "cell 7, site 102 (GaZn3)", "r²SCAN": 0.08, "DD-PBE0": -0.57, "HISS": -0.37, "HSE06, relaxed": -0.17}, {"member": "cell 7, site 151 (InGaZn2)", "r²SCAN": -0.36, "HSE06": -0.65, "DD-PBE0": -1.09, "HISS": -0.99, "HSE06, relaxed": -0.66}, {"member": "cell 7, site 73 (Zn4)", "r²SCAN": -0.01, "HSE06": -0.29, "DD-PBE0": -0.72, "HISS": -0.53, "HSE06, relaxed": -0.31}, {"member": "cell 7, site 91 (Zn4)", "r²SCAN": -0.31, "HSE06": -0.58, "DD-PBE0": -1.01, "HISS": -0.9, "HSE06, relaxed": -0.6}, {"member": "cell 8, site 103 (Ga2Zn)", "r²SCAN": -0.4, "HSE06": -0.7, "DD-PBE0": -1.16, "HISS": -1.14, "HSE06, relaxed": -0.71}, {"member": "cell 8, site 110 (GaZn3)", "r²SCAN": -0.52, "HSE06": -0.81, "DD-PBE0": -1.26, "HISS": -1.17, "HSE06, relaxed": -0.81}, {"member": "cell 8, site 132 (GaZn3)", "r²SCAN": 0.18, "HSE06": -0.05, "DD-PBE0": -0.48, "HISS": -0.36, "HSE06, relaxed": -0.07}, {"member": "cell 8, site 78 (GaZn3)", "r²SCAN": 0.1, "DD-PBE0": -0.58, "HSE06, relaxed": -0.17}]}, {"quantity": "the formation energy at charge +2, in eV", "methods_and_checks": ["Plane-wave PAW DFT, in periodic amorphous cells of about 72 metal atoms that a learned potential quenched and r²SCAN relaxed. r²SCAN found the structures, and the hybrids are single points there. DD-PBE0 has 1/ε∞ of exact exchange, and HISS is a double range-separated hybrid. \"HSE06, relaxed\" is no single point, but has each structure converged again in HSE06. At each charge DFT relaxed starting structures about the site, and for a full shell that stayed there a learned potential proposed more. The lowest form at the site was taken, which needn't be the lowest in the cell. Where hops were searched, it then settled, step by step, into any lower minimum that it reaches with its electrons kept, either over less than 0.2 eV or, if that minimum is no hop away, by a way no higher than its lowest hop. Values are for the settled form unless they say otherwise. A vacancy lies at that O site of the perfect film which is left over when all O are matched to those by the least movement, so it can move while trapped electrons stay on some of the same metals. An ionised one often settles at another site, and its main level then includes that move. Annealing, which wasn't done, would let an ionised one find lower sites and the glass close up further about it, and so raise its levels. A formation energy has the Fermi level at the conduction edge, counts O from ½O₂ and H from ½H₂ at rest, and has Kumagai and Oba's correction for a charge's images. A level (q/q′) is the Fermi level at which those charges tie. Levels are counted from the same method's conduction edge in the perfect cell, with its atoms at rest, so a negative one is in the gap and a positive one in the band. A site that has no such form, as one that traps nothing, has no value. From each method's conduction edge, 29 levels lay on average 0.57 eV higher in r²SCAN than in the RPA with G₀W₀'s edge, and 0.40 higher in HSE06 (19 and 14% of G₀W₀'s gap). DD-PBE0's and HISS's differed from the RPA's by 2 and 5% of it (root mean squares), though their gaps are 17% wider. In a larger sample r²SCAN's offset from the RPA was about 60% greater in Ga₂O₃ than in In-rich films, and HSE06's 35% (from seven and eight levels), so both probably understate a fall in levels with Ga. Shallow forms may ionise in a larger cell, and are commonest in films with little Ga. We found no measured thermodynamic level or formation energy of this defect in an amorphous film, so those and their trends with composition are unchecked. In crystalline ZnO, each method makes the vacancy deep, with no stable +1 charge, as is observed. Its filled level's depth there was 32% (1.0 eV) less than its absorption peak's energy in HSE06, which misses our bar of 0.8 eV, and 9 to 11% less in DD-PBE0 and HISS. With no bar set, 53 neutral vacancies' filled levels in amorphous InGaZnO₄ were compared with the mean optical depths of states in two sorts of transistor, which were put down to vacancies only by comparison with DFT. On average HSE06's were 17 and 31% too shallow, DD-PBE0's 36 and 13% too deep, and HISS's within 15%. HSE06's gap of amorphous InGaZnO₄ is 21% under measured ones, and DD-PBE0's and HISS's are 8 to 9% over."], "members": [{"member": "cell 1, site 138 (Ga2Zn2)", "note": "Its own metals are GaZn3.", "r²SCAN": 3.35, "HSE06": 3.62, "DD-PBE0": 4.55, "HISS": 4.47, "HSE06, relaxed": 3.67}, {"member": "cell 1, site 139 (InGaZn)", "r²SCAN": 3.58, "HSE06": 3.8, "DD-PBE0": 4.7, "HISS": 4.6, "HSE06, relaxed": 3.85}, {"member": "cell 1, site 88 (Ga2Zn)", "note": "Its own metals are GaZn2.", "r²SCAN": 3.16, "HSE06": 3.44, "DD-PBE0": 4.38, "HISS": 4.35, "HSE06, relaxed": 3.5}, {"member": "cell 1, site 99 (Zn4)", "r²SCAN": 4.56, "HSE06": 4.92, "DD-PBE0": 5.9, "HISS": 6.03, "HSE06, relaxed": 4.97}, {"member": "cell 2, site 124 (GaZn3)", "note": "Its own metals are GaZn2.", "r²SCAN": 2.7, "HSE06": 2.88, "DD-PBE0": 3.76, "HISS": 3.65, "HSE06, relaxed": 2.92}, {"member": "cell 2, site 127 (GaZn3)", "r²SCAN": 4.12, "HSE06": 4.51, "DD-PBE0": 5.52, "HISS": 5.75, "HSE06, relaxed": 4.55}, {"member": "cell 2, site 146 (GaZn2)", "note": "Its own metals are GaZn3.", "r²SCAN": 2.37, "HSE06": 2.58, "DD-PBE0": 3.49, "HISS": 3.35}, {"member": "cell 2, site 80 (InGaZn2)", "note": "Its own metals are InZn3.", "r²SCAN": 2.5, "HSE06": 2.66, "DD-PBE0": 3.57, "HISS": 3.47, "HSE06, relaxed": 2.71}, {"member": "cell 3, site 112 (GaZn3)", "r²SCAN": 3.32, "HSE06": 3.67, "DD-PBE0": 4.67, "HISS": 4.83, "HSE06, relaxed": 3.72}, {"member": "cell 3, site 120 (GaZn3)", "r²SCAN": 3.76, "HSE06": 4.07, "DD-PBE0": 5.03, "HISS": 5.08, "HSE06, relaxed": 4.11}, {"member": "cell 3, site 127 (InZn2)", "r²SCAN": 4.2, "HSE06": 4.61, "DD-PBE0": 5.59, "HISS": 5.72, "HSE06, relaxed": 4.59}, {"member": "cell 3, site 132 (Ga2Zn)", "r²SCAN": 3.57, "HSE06": 3.98, "DD-PBE0": 4.97, "HISS": 5.2, "HSE06, relaxed": 4.02}, {"member": "cell 4, site 107 (GaZn3)", "r²SCAN": 3.91, "HSE06": 4.27, "DD-PBE0": 5.18, "HISS": 5.21, "HSE06, relaxed": 4.37}, {"member": "cell 4, site 108 (InGa2Zn)", "note": "Its own metals are InZn2. Its defect led to a lower form of the cell.", "r²SCAN": 3.33, "HSE06": 3.67, "DD-PBE0": 4.61, "HISS": 4.62, "HSE06, relaxed": 3.69}, {"member": "cell 4, site 70 (GaZn2)", "r²SCAN": 3.75, "HSE06": 4.1, "DD-PBE0": 5.09, "HISS": 5.25, "HSE06, relaxed": 4.25}, {"member": "cell 4, site 91 (In2GaZn)", "r²SCAN": 2.56, "DD-PBE0": 3.7, "HISS": 3.66, "HSE06, relaxed": 2.86}, {"member": "cell 5, site 100 (GaZn3)", "r²SCAN": 2.45, "HSE06": 2.64, "DD-PBE0": 3.52, "HISS": 3.3, "HSE06, relaxed": 2.68}, {"member": "cell 5, site 106 (GaZn3)", "note": "Its own metals are InZn3.", "r²SCAN": 2.77, "HSE06": 3.15, "DD-PBE0": 4.13, "HISS": 4.21}, {"member": "cell 5, site 107 (Ga2Zn)", "r²SCAN": 3.38, "HSE06": 3.67, "DD-PBE0": 4.59, "HISS": 4.61, "HSE06, relaxed": 3.71}, {"member": "cell 5, site 132 (InGaZn2)", "r²SCAN": 3.04, "HSE06": 3.29, "DD-PBE0": 4.22, "HISS": 4.19, "HSE06, relaxed": 3.32}, {"member": "cell 6, site 112 (GaZn3)", "note": "Its own metals are GaZn2."}, {"member": "cell 6, site 124 (GaZn2)", "note": "Its own metals are GaZn3.", "r²SCAN": 3.1, "HSE06": 3.43, "DD-PBE0": 4.38, "HISS": 4.49, "HSE06, relaxed": 3.48}, {"member": "cell 6, site 73 (Ga2Zn2)", "r²SCAN": 3.68, "HSE06": 4.04, "DD-PBE0": 5.0, "HISS": 5.06, "HSE06, relaxed": 4.09}, {"member": "cell 6, site 96 (In3Zn)", "r²SCAN": 2.96, "HSE06": 3.18, "DD-PBE0": 4.08, "HISS": 3.93, "HSE06, relaxed": 3.22}, {"member": "cell 7, site 102 (GaZn3)", "r²SCAN": 3.7, "HSE06": 4.06, "DD-PBE0": 5.0, "HISS": 4.99, "HSE06, relaxed": 4.1}, {"member": "cell 7, site 151 (InGaZn2)", "note": "Its own metals are In2Zn.", "r²SCAN": 3.16, "HSE06": 3.48, "DD-PBE0": 4.43, "HISS": 4.44, "HSE06, relaxed": 3.51}, {"member": "cell 7, site 73 (Zn4)", "r²SCAN": 3.86, "HSE06": 4.28, "DD-PBE0": 5.22, "HISS": 5.24, "HSE06, relaxed": 4.31}, {"member": "cell 7, site 91 (Zn4)", "r²SCAN": 4.34, "HSE06": 4.76, "DD-PBE0": 5.71, "HISS": 5.81, "HSE06, relaxed": 4.79}, {"member": "cell 8, site 103 (Ga2Zn)", "r²SCAN": 4.56, "HSE06": 5.03, "DD-PBE0": 6.04, "HISS": 6.31, "HSE06, relaxed": 5.05}, {"member": "cell 8, site 110 (GaZn3)", "note": "Its own metals are InZn3.", "r²SCAN": 2.8, "HSE06": 3.1, "DD-PBE0": 4.06, "HISS": 4.18, "HSE06, relaxed": 3.13}, {"member": "cell 8, site 132 (GaZn3)", "r²SCAN": 3.74, "HSE06": 4.07, "DD-PBE0": 5.03, "HISS": 5.19, "HSE06, relaxed": 4.1}, {"member": "cell 8, site 78 (GaZn3)", "r²SCAN": 4.04, "HSE06": 4.42, "DD-PBE0": 5.38, "HISS": 5.52, "HSE06, relaxed": 4.44}]}, {"quantity": "the formation energy at charge 0, in eV", "methods_and_checks": ["Plane-wave PAW DFT, in periodic amorphous cells of about 72 metal atoms that a learned potential quenched and r²SCAN relaxed. r²SCAN found the structures, and the hybrids are single points there. DD-PBE0 has 1/ε∞ of exact exchange, and HISS is a double range-separated hybrid. \"HSE06, relaxed\" is no single point, but has each structure converged again in HSE06. At each charge DFT relaxed starting structures about the site, and for a full shell that stayed there a learned potential proposed more. The lowest form at the site was taken, which needn't be the lowest in the cell. Where hops were searched, it then settled, step by step, into any lower minimum that it reaches with its electrons kept, either over less than 0.2 eV or, if that minimum is no hop away, by a way no higher than its lowest hop. Values are for the settled form unless they say otherwise. A vacancy lies at that O site of the perfect film which is left over when all O are matched to those by the least movement, so it can move while trapped electrons stay on some of the same metals. An ionised one often settles at another site, and its main level then includes that move. Annealing, which wasn't done, would let an ionised one find lower sites and the glass close up further about it, and so raise its levels. A formation energy has the Fermi level at the conduction edge, counts O from ½O₂ and H from ½H₂ at rest, and has Kumagai and Oba's correction for a charge's images. A level (q/q′) is the Fermi level at which those charges tie. Levels are counted from the same method's conduction edge in the perfect cell, with its atoms at rest, so a negative one is in the gap and a positive one in the band. A site that has no such form, as one that traps nothing, has no value. From each method's conduction edge, 29 levels lay on average 0.57 eV higher in r²SCAN than in the RPA with G₀W₀'s edge, and 0.40 higher in HSE06 (19 and 14% of G₀W₀'s gap). DD-PBE0's and HISS's differed from the RPA's by 2 and 5% of it (root mean squares), though their gaps are 17% wider. In a larger sample r²SCAN's offset from the RPA was about 60% greater in Ga₂O₃ than in In-rich films, and HSE06's 35% (from seven and eight levels), so both probably understate a fall in levels with Ga. Shallow forms may ionise in a larger cell, and are commonest in films with little Ga. We found no measured thermodynamic level or formation energy of this defect in an amorphous film, so those and their trends with composition are unchecked. In crystalline ZnO, each method makes the vacancy deep, with no stable +1 charge, as is observed. Its filled level's depth there was 32% (1.0 eV) less than its absorption peak's energy in HSE06, which misses our bar of 0.8 eV, and 9 to 11% less in DD-PBE0 and HISS. With no bar set, 53 neutral vacancies' filled levels in amorphous InGaZnO₄ were compared with the mean optical depths of states in two sorts of transistor, which were put down to vacancies only by comparison with DFT. On average HSE06's were 17 and 31% too shallow, DD-PBE0's 36 and 13% too deep, and HISS's within 15%. HSE06's gap of amorphous InGaZnO₄ is 21% under measured ones, and DD-PBE0's and HISS's are 8 to 9% over."], "members": [{"member": "cell 1, site 138 (Ga2Zn2)", "r²SCAN": 4.32, "HSE06": 4.14, "DD-PBE0": 4.21, "HISS": 4.5, "HSE06, relaxed": 4.13}, {"member": "cell 1, site 139 (InGaZn)", "r²SCAN": 3.96, "DD-PBE0": 3.92, "HISS": 4.27, "HSE06, relaxed": 3.83}, {"member": "cell 1, site 88 (Ga2Zn)", "r²SCAN": 3.54, "HSE06": 3.36, "DD-PBE0": 3.41, "HISS": 3.64, "HSE06, relaxed": 3.35}, {"member": "cell 1, site 99 (Zn4)", "r²SCAN": 3.92, "HSE06": 3.77, "DD-PBE0": 3.87, "HISS": 4.28, "HSE06, relaxed": 3.75}, {"member": "cell 2, site 124 (GaZn3)", "r²SCAN": 3.67, "HSE06": 3.44, "DD-PBE0": 3.49, "HISS": 3.63, "HSE06, relaxed": 3.43}, {"member": "cell 2, site 127 (GaZn3)", "r²SCAN": 4.15, "HSE06": 4.04, "DD-PBE0": 4.14, "HISS": 4.54, "HSE06, relaxed": 4.03}, {"member": "cell 2, site 146 (GaZn2)", "r²SCAN": 3.41, "HSE06": 3.26, "DD-PBE0": 3.34, "HISS": 3.67, "HSE06, relaxed": 3.26}, {"member": "cell 2, site 80 (InGaZn2)", "r²SCAN": 3.87, "HSE06": 3.68, "DD-PBE0": 3.76, "HISS": 4.11, "HSE06, relaxed": 3.68}, {"member": "cell 3, site 112 (GaZn3)", "r²SCAN": 3.96, "HSE06": 3.89, "DD-PBE0": 4.02, "HISS": 4.46, "HSE06, relaxed": 3.87}, {"member": "cell 3, site 120 (GaZn3)", "r²SCAN": 4.05, "HSE06": 3.89, "DD-PBE0": 3.99, "HISS": 4.37, "HSE06, relaxed": 3.88}, {"member": "cell 3, site 127 (InZn2)", "r²SCAN": 3.7, "HSE06": 3.5, "DD-PBE0": 3.59, "HISS": 3.99, "HSE06, relaxed": 3.49}, {"member": "cell 3, site 132 (Ga2Zn)", "r²SCAN": 3.49, "HSE06": 3.41, "DD-PBE0": 3.53, "HISS": 3.93, "HSE06, relaxed": 3.41}, {"member": "cell 4, site 107 (GaZn3)", "r²SCAN": 3.51, "HSE06": 3.44, "DD-PBE0": 3.58, "HISS": 3.89, "HSE06, relaxed": 3.46}, {"member": "cell 4, site 108 (InGa2Zn)", "note": "Its defect led to a lower form of the cell.", "r²SCAN": 4.11, "HSE06": 3.89, "DD-PBE0": 3.97, "HISS": 4.34}, {"member": "cell 4, site 70 (GaZn2)", "r²SCAN": 3.19, "HSE06": 3.08, "DD-PBE0": 3.13, "HISS": 3.41, "HSE06, relaxed": 3.1}, {"member": "cell 4, site 91 (In2GaZn)", "note": "Its trapped form is shallow in r²SCAN.", "r²SCAN": 3.7, "HSE06": 3.41, "DD-PBE0": 3.5, "HSE06, relaxed": 3.42}, {"member": "cell 5, site 100 (GaZn3)", "note": "Its trapped form is shallow in r²SCAN.", "r²SCAN": 3.47, "HSE06": 3.38, "DD-PBE0": 3.49, "HISS": 3.81, "HSE06, relaxed": 3.35}, {"member": "cell 5, site 106 (GaZn3)", "r²SCAN": 3.63, "HSE06": 3.46, "DD-PBE0": 3.55, "HISS": 3.87, "HSE06, relaxed": 3.46}, {"member": "cell 5, site 107 (Ga2Zn)", "r²SCAN": 3.85, "HSE06": 3.66, "DD-PBE0": 3.69, "HISS": 3.78, "HSE06, relaxed": 3.65}, {"member": "cell 5, site 132 (InGaZn2)", "r²SCAN": 3.77, "HSE06": 3.59, "DD-PBE0": 3.69, "HISS": 4.08, "HSE06, relaxed": 3.58}, {"member": "cell 6, site 112 (GaZn3)", "r²SCAN": 4.03, "HSE06": 3.88, "DD-PBE0": 3.97, "HISS": 4.3, "HSE06, relaxed": 3.87}, {"member": "cell 6, site 124 (GaZn2)", "r²SCAN": 3.75, "HSE06": 3.63, "DD-PBE0": 3.71, "HISS": 4.12, "HSE06, relaxed": 3.63}, {"member": "cell 6, site 73 (Ga2Zn2)", "r²SCAN": 4.17, "HSE06": 4.0, "DD-PBE0": 4.08, "HISS": 4.46, "HSE06, relaxed": 4.0}, {"member": "cell 6, site 96 (In3Zn)", "note": "Its trapped form is shallow in r²SCAN.", "r²SCAN": 3.38, "HSE06": 3.14, "DD-PBE0": 3.24, "HISS": 3.62, "HSE06, relaxed": 3.14}, {"member": "cell 7, site 102 (GaZn3)", "r²SCAN": 3.87, "HSE06": 3.76, "DD-PBE0": 3.86, "HISS": 4.25, "HSE06, relaxed": 3.75}, {"member": "cell 7, site 151 (InGaZn2)", "r²SCAN": 3.76, "HSE06": 3.58, "DD-PBE0": 3.66, "HISS": 3.97, "HSE06, relaxed": 3.57}, {"member": "cell 7, site 73 (Zn4)", "HSE06": 3.7, "DD-PBE0": 3.79, "HISS": 4.17, "HSE06, relaxed": 3.69}, {"member": "cell 7, site 91 (Zn4)", "r²SCAN": 3.73, "HSE06": 3.6, "DD-PBE0": 3.68, "HISS": 4.02, "HSE06, relaxed": 3.6}, {"member": "cell 8, site 103 (Ga2Zn)", "r²SCAN": 3.76, "HSE06": 3.63, "DD-PBE0": 3.71, "HISS": 4.04, "HSE06, relaxed": 3.63}, {"member": "cell 8, site 110 (GaZn3)", "r²SCAN": 4.02, "HSE06": 3.86, "DD-PBE0": 3.95, "HISS": 4.33}, {"member": "cell 8, site 132 (GaZn3)", "r²SCAN": 4.11, "HSE06": 3.96, "DD-PBE0": 4.06, "HISS": 4.47, "HSE06, relaxed": 3.96}, {"member": "cell 8, site 78 (GaZn3)", "r²SCAN": 4.24, "HSE06": 4.13, "DD-PBE0": 4.23, "HISS": 4.64, "HSE06, relaxed": 4.1}]}, {"quantity": "the barrier of the lowest hop found at charge +2 (the vacancy moves), in eV", "methods_and_checks": ["Plane-wave PAW DFT, in periodic amorphous cells of about 72 metal atoms that a learned potential quenched and r²SCAN relaxed. r²SCAN found the structures, and the hybrids are single points there. DD-PBE0 has 1/ε∞ of exact exchange, and HISS is a double range-separated hybrid. \"HSE06, relaxed\" is no single point, but has each structure converged again in HSE06. At each charge DFT relaxed starting structures about the site, and for a full shell that stayed there a learned potential proposed more. The lowest form at the site was taken, which needn't be the lowest in the cell. Where hops were searched, it then settled, step by step, into any lower minimum that it reaches with its electrons kept, either over less than 0.2 eV or, if that minimum is no hop away, by a way no higher than its lowest hop. Values are for the settled form unless they say otherwise. A vacancy lies at that O site of the perfect film which is left over when all O are matched to those by the least movement, so it can move while trapped electrons stay on some of the same metals. An ionised one often settles at another site, and its main level then includes that move. Annealing, which wasn't done, would let an ionised one find lower sites and the glass close up further about it, and so raise its levels. A hop moves an O or H by over 1.5 Å to another site, or changes what an H is bonded to. It keeps any trapped electrons at every minimum and saddle on its way, and in r²SCAN has a barrier back of at least 0.15 eV. Its barrier is r²SCAN's highest saddle over the start, with no zero-point energy or correction for images. Where it has several, those within 0.1 eV of that one were tested too, and some lower ones, as where its prefactor is large. Its rate adds the waiting time over any of them that lengthens the wait by a quarter or more in some method. An untested one may still be the slowest. A rate is along that one way, and counts no time in any minimum but the start. A hop's end may fall further. A single hop may be undone, so these aren't the activation energies of diffusion. A hop is a site's lowest of its sort in r²SCAN, even where the defect would sooner ionise. A site has no value where none of that sort was converged, and may have none where its search suggests a lower one, so those that have one needn't be typical. Nor has it one in a method in which the hop is shallow, with a filled level at its start or a counted saddle over the conduction edge or within 0.3 eV of it. Against the RPA at the same structures, 36 barriers of defects with H were on average 12% lower in r²SCAN, and 7 to 8% in HSE06 and DD-PBE0, while HISS's scattered by 12%. For 24 of bare vacancies, the root mean square difference was 5% in HSE06 and DD-PBE0, 10% in r²SCAN and 14% in HISS. Converged again in cells eight times as large, in r²SCAN at the lower cutoff, 61 barriers moved by 0.10 eV (root mean square; 12% of their mean), and most where the defect rearranges the film widely. Nine more had saddles whose filled level lay over r²SCAN's conduction edge or within 0.3 eV of it, and at least four of those ionised. Even with their electrons kept at the defect, the nine fell by 25% on average (17% in HSE06 at those structures), and two by over 75%. We found no measured barrier or rate that is known to be this defect's, so these values are unchecked. Models of films' anneals and transistors' drift that were built on like calculations have missed their tests against measurements."], "members": [{"member": "cell 1, site 138 (Ga2Zn2)", "note": "Its own metals are GaZn3.", "r²SCAN": 0.6, "HSE06": 0.6, "DD-PBE0": 0.61, "HSE06, relaxed": 0.61}, {"member": "cell 1, site 139 (InGaZn)", "r²SCAN": 0.82, "HSE06": 0.94, "DD-PBE0": 0.99, "HISS": 1.14, "HSE06, relaxed": 0.95}, {"member": "cell 1, site 88 (Ga2Zn)", "note": "Its own metals are GaZn2.", "r²SCAN": 1.11, "HSE06": 1.15, "DD-PBE0": 1.18, "HISS": 1.24, "HSE06, relaxed": 1.16}, {"member": "cell 1, site 99 (Zn4)", "HISS": 0.43}, {"member": "cell 2, site 124 (GaZn3)", "note": "Its own metals are GaZn2.", "r²SCAN": 0.6, "HSE06": 0.62, "HISS": 0.61, "HSE06, relaxed": 0.61}, {"member": "cell 2, site 127 (GaZn3)", "r²SCAN": 0.52, "HSE06": 0.5, "DD-PBE0": 0.49, "HSE06, relaxed": 0.5}, {"member": "cell 2, site 146 (GaZn2)", "note": "Its own metals are GaZn3.", "r²SCAN": 1.59, "HSE06": 1.62, "DD-PBE0": 1.66, "HISS": 1.89}, {"member": "cell 2, site 80 (InGaZn2)", "note": "Its own metals are InZn3.", "r²SCAN": 1.11, "HSE06": 1.19, "HISS": 1.42, "HSE06, relaxed": 1.19}, {"member": "cell 3, site 112 (GaZn3)", "r²SCAN": 0.84, "HSE06": 0.79, "DD-PBE0": 0.75, "HISS": 0.66, "HSE06, relaxed": 0.79}, {"member": "cell 3, site 120 (GaZn3)", "r²SCAN": 0.54, "HSE06": 0.62, "DD-PBE0": 0.66, "HISS": 0.75, "HSE06, relaxed": 0.62}, {"member": "cell 3, site 127 (InZn2)", "r²SCAN": 0.42, "HSE06": 0.49, "DD-PBE0": 0.53, "HISS": 0.58}, {"member": "cell 3, site 132 (Ga2Zn)", "r²SCAN": 0.7, "HSE06": 0.73, "DD-PBE0": 0.7, "HISS": 0.61, "HSE06, relaxed": 0.73}, {"member": "cell 4, site 107 (GaZn3)", "r²SCAN": 0.69, "HSE06": 0.7, "DD-PBE0": 0.71, "HISS": 0.69, "HSE06, relaxed": 0.7}, {"member": "cell 4, site 108 (InGa2Zn)", "note": "Its own metals are InZn2. Its defect led to a lower form of the cell.", "r²SCAN": 0.77, "HSE06": 0.87, "DD-PBE0": 0.92, "HISS": 1.14, "HSE06, relaxed": 0.87}, {"member": "cell 4, site 70 (GaZn2)", "r²SCAN": 0.36, "HSE06": 0.42, "DD-PBE0": 0.43, "HISS": 0.46, "HSE06, relaxed": 0.42}, {"member": "cell 4, site 91 (In2GaZn)", "DD-PBE0": 0.57}, {"member": "cell 5, site 106 (GaZn3)", "note": "Its own metals are InZn3.", "r²SCAN": 0.7, "DD-PBE0": 0.48, "HISS": 0.33}, {"member": "cell 5, site 107 (Ga2Zn)", "r²SCAN": 0.83, "HSE06": 0.93, "DD-PBE0": 0.99, "HISS": 1.13, "HSE06, relaxed": 0.93}, {"member": "cell 5, site 132 (InGaZn2)", "r²SCAN": 0.74, "HSE06": 0.86, "DD-PBE0": 0.91, "HISS": 1.07, "HSE06, relaxed": 0.86}, {"member": "cell 6, site 112 (GaZn3)", "note": "Its own metals are GaZn2.", "r²SCAN": 0.71, "HSE06": 0.71, "DD-PBE0": 0.75, "HISS": 0.82, "HSE06, relaxed": 0.71}, {"member": "cell 6, site 124 (GaZn2)", "note": "Its own metals are GaZn3.", "r²SCAN": 0.29, "HSE06": 0.39, "HISS": 0.61, "HSE06, relaxed": 0.39}, {"member": "cell 6, site 73 (Ga2Zn2)", "r²SCAN": 1.04, "HSE06": 1.05, "DD-PBE0": 1.04, "HISS": 1.05, "HSE06, relaxed": 1.05}, {"member": "cell 6, site 96 (In3Zn)", "r²SCAN": 0.48, "HSE06": 0.54, "HISS": 0.65, "HSE06, relaxed": 0.54}, {"member": "cell 7, site 102 (GaZn3)", "r²SCAN": 0.37, "HSE06": 0.42, "DD-PBE0": 0.46, "HISS": 0.62, "HSE06, relaxed": 0.43}, {"member": "cell 7, site 151 (InGaZn2)", "note": "Its own metals are In2Zn.", "r²SCAN": 0.33, "HSE06": 0.35, "DD-PBE0": 0.34, "HISS": 0.29, "HSE06, relaxed": 0.35}, {"member": "cell 7, site 73 (Zn4)", "r²SCAN": 0.65, "HSE06": 0.6, "DD-PBE0": 0.62, "HISS": 0.7, "HSE06, relaxed": 0.6}, {"member": "cell 7, site 91 (Zn4)", "r²SCAN": 0.5, "HSE06": 0.6, "DD-PBE0": 0.64, "HISS": 0.76, "HSE06, relaxed": 0.6}, {"member": "cell 8, site 110 (GaZn3)", "note": "Its own metals are InZn3.", "r²SCAN": 0.49, "HSE06": 0.51, "DD-PBE0": 0.5, "HISS": 0.47, "HSE06, relaxed": 0.51}, {"member": "cell 8, site 132 (GaZn3)", "r²SCAN": 1.11, "HSE06": 1.17, "DD-PBE0": 1.19, "HISS": 1.24, "HSE06, relaxed": 1.16}, {"member": "cell 8, site 78 (GaZn3)", "r²SCAN": 0.87, "HSE06": 0.98, "DD-PBE0": 1.03, "HISS": 1.23, "HSE06, relaxed": 0.98}]}, {"quantity": "the barrier of the lowest hop found at charge 0 (the vacancy moves), in eV", "methods_and_checks": ["Plane-wave PAW DFT, in periodic amorphous cells of about 72 metal atoms that a learned potential quenched and r²SCAN relaxed. r²SCAN found the structures, and the hybrids are single points there. DD-PBE0 has 1/ε∞ of exact exchange, and HISS is a double range-separated hybrid. \"HSE06, relaxed\" is no single point, but has each structure converged again in HSE06. At each charge DFT relaxed starting structures about the site, and for a full shell that stayed there a learned potential proposed more. The lowest form at the site was taken, which needn't be the lowest in the cell. Where hops were searched, it then settled, step by step, into any lower minimum that it reaches with its electrons kept, either over less than 0.2 eV or, if that minimum is no hop away, by a way no higher than its lowest hop. Values are for the settled form unless they say otherwise. A vacancy lies at that O site of the perfect film which is left over when all O are matched to those by the least movement, so it can move while trapped electrons stay on some of the same metals. An ionised one often settles at another site, and its main level then includes that move. Annealing, which wasn't done, would let an ionised one find lower sites and the glass close up further about it, and so raise its levels. A hop moves an O or H by over 1.5 Å to another site, or changes what an H is bonded to. It keeps any trapped electrons at every minimum and saddle on its way, and in r²SCAN has a barrier back of at least 0.15 eV. Its barrier is r²SCAN's highest saddle over the start, with no zero-point energy or correction for images. Where it has several, those within 0.1 eV of that one were tested too, and some lower ones, as where its prefactor is large. Its rate adds the waiting time over any of them that lengthens the wait by a quarter or more in some method. An untested one may still be the slowest. A rate is along that one way, and counts no time in any minimum but the start. A hop's end may fall further. A single hop may be undone, so these aren't the activation energies of diffusion. A hop is a site's lowest of its sort in r²SCAN, even where the defect would sooner ionise. A site has no value where none of that sort was converged, and may have none where its search suggests a lower one, so those that have one needn't be typical. Nor has it one in a method in which the hop is shallow, with a filled level at its start or a counted saddle over the conduction edge or within 0.3 eV of it. Against the RPA at the same structures, 36 barriers of defects with H were on average 12% lower in r²SCAN, and 7 to 8% in HSE06 and DD-PBE0, while HISS's scattered by 12%. For 24 of bare vacancies, the root mean square difference was 5% in HSE06 and DD-PBE0, 10% in r²SCAN and 14% in HISS. Converged again in cells eight times as large, in r²SCAN at the lower cutoff, 61 barriers moved by 0.10 eV (root mean square; 12% of their mean), and most where the defect rearranges the film widely. Nine more had saddles whose filled level lay over r²SCAN's conduction edge or within 0.3 eV of it, and at least four of those ionised. Even with their electrons kept at the defect, the nine fell by 25% on average (17% in HSE06 at those structures), and two by over 75%. We found no measured barrier or rate that is known to be this defect's, so these values are unchecked. Models of films' anneals and transistors' drift that were built on like calculations have missed their tests against measurements."], "members": [{"member": "cell 1, site 138 (Ga2Zn2)", "note": "In r²SCAN it would probably ionise first.", "DD-PBE0": 3.19, "HISS": 3.57}, {"member": "cell 1, site 139 (InGaZn)", "note": "In r²SCAN it would probably ionise first.", "DD-PBE0": 1.69}, {"member": "cell 1, site 88 (Ga2Zn)", "note": "In r²SCAN it would probably ionise first.", "DD-PBE0": 3.09}, {"member": "cell 1, site 99 (Zn4)", "HSE06": 1.06, "DD-PBE0": 1.18, "HISS": 1.39}, {"member": "cell 2, site 127 (GaZn3)", "note": "In r²SCAN it would probably ionise first.", "r²SCAN": 0.97, "HSE06": 0.9, "DD-PBE0": 0.9, "HISS": 0.89, "HSE06, relaxed": 0.9}, {"member": "cell 2, site 146 (GaZn2)", "note": "In r²SCAN it would probably ionise first.", "r²SCAN": 1.12, "HSE06": 1.33, "DD-PBE0": 1.43, "HISS": 1.63, "HSE06, relaxed": 1.32}, {"member": "cell 2, site 80 (InGaZn2)", "note": "In r²SCAN it would probably ionise first.", "r²SCAN": 1.48, "HSE06": 1.6, "DD-PBE0": 1.66, "HISS": 1.83, "HSE06, relaxed": 1.6}, {"member": "cell 3, site 112 (GaZn3)", "note": "In r²SCAN it would probably ionise first.", "HSE06": 1.42, "DD-PBE0": 1.42, "HISS": 1.47}, {"member": "cell 3, site 120 (GaZn3)", "note": "In r²SCAN it would probably ionise first.", "r²SCAN": 1.93, "HSE06": 2.09, "DD-PBE0": 2.15, "HISS": 2.33, "HSE06, relaxed": 2.09}, {"member": "cell 3, site 127 (InZn2)", "note": "In r²SCAN it would probably ionise first.", "HSE06": 1.57, "DD-PBE0": 1.66, "HISS": 1.79, "HSE06, relaxed": 1.57}, {"member": "cell 3, site 132 (Ga2Zn)", "HSE06": 1.26, "DD-PBE0": 1.34}, {"member": "cell 4, site 108 (InGa2Zn)", "note": "Its defect led to a lower form of the cell.", "HISS": 1.47}, {"member": "cell 4, site 70 (GaZn2)", "note": "In r²SCAN it would probably ionise first.", "DD-PBE0": 2.07}, {"member": "cell 5, site 106 (GaZn3)", "note": "In r²SCAN it would probably ionise first.", "DD-PBE0": 3.04, "HISS": 3.37, "HSE06, relaxed": 2.87}, {"member": "cell 5, site 107 (Ga2Zn)", "note": "In r²SCAN it would probably ionise first.", "DD-PBE0": 3.88}, {"member": "cell 5, site 132 (InGaZn2)", "note": "In r²SCAN it would probably ionise first.", "HSE06": 1.61, "DD-PBE0": 1.76, "HISS": 2.04, "HSE06, relaxed": 1.62}, {"member": "cell 6, site 112 (GaZn3)", "note": "In r²SCAN it would probably ionise first.", "HSE06": 0.27, "DD-PBE0": 0.28, "HISS": 0.32, "HSE06, relaxed": 0.28}, {"member": "cell 6, site 73 (Ga2Zn2)", "note": "In r²SCAN it would probably ionise first.", "HSE06": 1.65, "DD-PBE0": 1.8, "HISS": 2.06, "HSE06, relaxed": 1.64}, {"member": "cell 6, site 96 (In3Zn)", "note": "In r²SCAN it would probably ionise first.", "HSE06": 1.27, "HSE06, relaxed": 1.27}, {"member": "cell 7, site 102 (GaZn3)", "note": "In r²SCAN it would probably ionise first.", "DD-PBE0": 1.35}, {"member": "cell 7, site 151 (InGaZn2)", "note": "In r²SCAN it would probably ionise first.", "r²SCAN": 1.42, "HSE06": 1.51, "DD-PBE0": 1.58, "HISS": 1.76, "HSE06, relaxed": 1.51}, {"member": "cell 7, site 73 (Zn4)", "note": "In r²SCAN it would probably ionise first.", "DD-PBE0": 2.1}, {"member": "cell 7, site 91 (Zn4)", "note": "In r²SCAN it would probably ionise first.", "DD-PBE0": 2.04, "HISS": 2.44}, {"member": "cell 8, site 103 (Ga2Zn)", "note": "In r²SCAN it would probably ionise first.", "HSE06": 2.02, "DD-PBE0": 2.1, "HISS": 2.24, "HSE06, relaxed": 1.93}, {"member": "cell 8, site 132 (GaZn3)", "note": "In r²SCAN it would probably ionise first.", "HSE06": 1.7, "DD-PBE0": 1.78, "HISS": 1.9, "HSE06, relaxed": 1.69}, {"member": "cell 8, site 78 (GaZn3)", "note": "In r²SCAN it would probably ionise first.", "HSE06": 2.26, "DD-PBE0": 2.37, "HISS": 2.72}]}]}